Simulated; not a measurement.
{"property": "migration barrier, by several methods", "host": "YF3", "host_structure": "orthorhombic", "defect": "interstitial Li", "charge": 1, "unpaired_electrons": 0, "definition": "The highest point of the lowest path that was found on which the guest can travel without end in at least one direction, counted from the defect's lowest form (a form is a relaxed local minimum), at a fixed charge and spin. As for diffusion in equilibrium, the path needn't pass through that form, though a guest that starts there has to get out of it first. The guest may take a host atom's site while that atom stays beside it (within 3.3 Å for the lowest form, unless the path has a lower one, and about 4.6 Å on the way, or 0.3 Å more in the larger cell). It leaves out the energy to form the defect, and any trapping at others. That path is r²SCAN's, for travel along [0 1 0]. Only this charge was tried. It needn't be the stable one at a given Fermi level.", "in_every_method": "The structures are r²SCAN's, in fixed supercells on the host's r²SCAN lattice, and the other methods' values are at those. A method shares the doubts of those that it builds on. There is no zero-point, thermal or spin–orbit term, and the two functionals have no added dispersion term. The values are for supercells with no spin polarisation, and a state with opposite moments on two parts of the defect can be lower. A charged cell has a uniform background, and no correction, which would nearly cancel in a barrier.", "check_against_measurements": "Only the two functionals were set against measurements of anything like this defect. The search can miss a lower form or path, which no later method would mend, and a measured barrier can include trapping or be along a harder direction.", "methods": [{"method": "r²SCAN", "program": "dft", "how": "Plane-wave PAW DFT, on the host's r²SCAN lattice, with the supercell fixed and all atoms free. Forms were relaxed from many starts and joined by climbing-image elastic bands, in r²SCAN at 420 eV, in 64 sites with one mean-value k-point. The search then went on from its low forms and hops in 256 sites with the Γ point. In all it took 86 relaxations and 44 bands in r²SCAN. r²SCAN's barrier is from single points on the deciding structures, at 520 eV with one mean-value k-point. Those runs were made earlier, and aren't among the times below.", "known_error": "It missed 10 loosely measured barriers of interstitials, most in nitrides, by 0.43 eV on average (at worst 1.15 too low).", "barrier_eV": 1.1}, {"method": "HSE06", "program": "dft", "how": "r²SCAN's value, plus the change from r²SCAN to HSE06 in self-consistent single points, in 64 sites at 520 eV with one mean-value k-point.", "known_error": "With its own structures it did about as well as r²SCAN on those.", "barrier_eV": 1.08}, {"method": "RPA+ on r²SCAN's orbitals", "program": "dft", "how": "r²SCAN's value, plus the change from r²SCAN to exact exchange with random-phase correlation and a local short-range correction, evaluated once on r²SCAN's orbitals. That is for the whole cell of 64 sites at 500 eV, without the cores' correlation, at the one k-point (½, ½, 0).", "known_error": "It wasn't checked on this sort of defect, and was no nearer than r²SCAN to other guests' measured barriers. Another k-point moved its change by up to 0.24 eV in a test with a small gap, and by 0.03 or less in four others.", "barrier_eV": 1.13, "each_run_with_its_scf": ["7.8 minutes on 32 vCPUs, with 14 GiB", "7.0 minutes on 32 vCPUs, with 14 GiB"]}, {"method": "RPA+ on HSE06's orbitals", "program": "dft", "how": "HSE06's value, plus the change from HSE06 to exact exchange with random-phase correlation and a local short-range correction, evaluated once on HSE06's orbitals. That is for the whole cell of 64 sites at 500 eV, without the cores' correlation, at the one k-point (½, ½, 0).", "known_error": "It wasn't checked on this sort of defect, and was no nearer than r²SCAN to other guests' measured barriers. Other k-points moved its change by up to 0.05 eV in five hops in Si and Ge.", "barrier_eV": 1.13, "each_run_with_its_scf": ["9.3 minutes on 32 vCPUs, with 19 GiB", "9.2 minutes on 32 vCPUs, with 19 GiB"]}, {"method": "CCSD(T) embedded in RPA+", "program": "dft", "how": "The value in RPA+ on HSE06's orbitals, plus the change when coupled cluster with singles, doubles and perturbative triples replaces it for 58 electrons on and around 1 Li and 7 F, in the same cell and at the same k-point. It keeps about 8 to 11 virtual natural orbitals for each occupied one, with an MP2 correction for more. The rest of the crystal stays in RPA+.", "known_error": "It wasn't checked on this sort of defect, and was no nearer than r²SCAN to other guests' measured barriers. A larger region or more virtual orbitals moved it by up to 0.03 eV in five simple closed-shell hops.", "barrier_eV": 1.14, "each_run_with_its_scf_and_rpa": ["29.2 minutes on 32 vCPUs, with 42 GiB", "31.3 minutes on 32 vCPUs, with 42 GiB"]}], "warnings_in_those_runs": {"correlation_precision": "With these settings, the correlated method runs partly below double precision."}, "structures": {"about": "r²SCAN's places in the smaller cell, in Å, of the atoms near the change, at the minimum and then at the saddle, where like atoms are paired by nearness. The saddle needn't lie beside the minimum, so the arrows needn't show a single hop, and an atom's periodic image may be nearer to the guest than the place that is shown. A star marks CCSD(T)'s region.", "unit_cell_ang": [[6.374, 0.0, 0.0], [0.0, 6.862, 0.0], [0.0, 0.0, 4.377]], "supercell_ang": [[6.374, 6.862, 0.0], [-6.374, 6.862, 0.0], [-6.374, 0.0, 8.754]], "atoms": ["Li* 0.00 0.00 0.00 → 1.50 -1.71 -0.45", "F* -0.20 -1.73 -0.47 → -0.23 -1.72 -0.62", "F* 1.96 -0.42 0.53 → 2.08 -0.46 0.63", "F* 2.13 -3.00 0.56 → 2.08 -2.97 0.63", "F* 2.99 -1.70 -1.79 → 2.82 -1.72 -1.68", "F* 0.20 1.73 0.47 → 0.15 1.72 0.38", "F* 0.92 0.44 -1.60 → 1.03 0.35 -1.65", "F* -0.93 -0.44 1.59 → -0.95 -0.46 1.65", "F -1.97 0.42 -0.53 → -2.12 0.44 -0.52", "F 1.06 -3.86 -1.66 → 1.03 -3.78 -1.65", "Y 0.81 -1.76 -2.53 → 0.69 -1.72 -2.78", "Y 4.00 -1.72 0.26 → 4.10 -1.72 0.33", "Y 0.91 -1.79 2.10 → 0.87 -1.72 2.23", "Y -0.92 1.79 -2.10 → -0.85 1.71 -1.90", "Y 2.37 1.76 -0.30 → 2.34 1.72 -0.28", "Y -2.38 -1.76 0.30 → -2.32 -1.72 0.27", "F 1.05 0.43 2.77 → 1.05 0.46 2.77", "F -1.06 -0.43 -2.77 → -1.13 -0.41 -2.79", "Y -0.82 1.76 2.53 → -0.84 1.72 2.45"]}, "run_times": ["r²SCAN single point, in the DFT code, 2 runs (65 atoms): 6 to 9 s each on 16 vCPUs (AMD EPYC).", "HSE06 single point, in the DFT code, 2 runs (65 atoms): 26 to 28 s each on 16 vCPUs (AMD EPYC).", "RPA+ single point on r²SCAN's orbitals, in the DFT code, 2 runs (65 atoms): 424 to 467 s each on 32 vCPUs (AMD EPYC).", "RPA+ single point on HSE06's orbitals, in the DFT code, 2 runs (65 atoms): 557 to 561 s each on 32 vCPUs (AMD EPYC).", "CCSD(T) within RPA+ single point on HSE06's orbitals, in the DFT code, 2 runs (65 atoms): 1,753 to 1,880 s each on 32 vCPUs (AMD EPYC)."]}